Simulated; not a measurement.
{"formula": "KSb", "space_group": "P2_1/c", "property": "relaxed structure and ground state", "method": {"name": "r²SCAN+D3", "program": "dft", "in_general": "The crystal is relaxed with density functional theory in a plane-wave PAW code, using r²SCAN+D3, with spin. That is r²SCAN, a meta-GGA functional, with the D3(BJ) correction for dispersion forces. DFT starts from a learned potential's guess (PET-MAD or PET-OMat) where that lies near the starting structure, and from the starting structure too where the guess goes far. A few collinear magnetic orders are tried wherever a moment survives, and the relaxation keeps the starting symmetry unless such an order lowers it. All this is at 0 K, for perfectly ordered crystals, without zero-point energy, spin–orbit coupling or a Hubbard U. D3 adds an attraction between pairs of atoms, whose strength goes by their elements and their numbers of neighbours. It is used with Becke–Johnson damping and without its three-body term. D4 has one, but its pair terms differ too, since they depend on charges and have other fitted numbers. In the binding between layers, chains or molecules, that difference outweighed the triples in about half of 38 crystals that we compared. For some elements the pairs' strength can change abruptly with the number of neighbours, which put steps of up to 75 meV per atom in the energies of their measured crystals as we scaled the cells. Such steps turned up with Cr, Mn, Fe, Co, Ni, Ge, Mo, Tc, Ru, Pd, In, Sn, W, Re, Tl and Pb, though seldom with some of them."}, "values": {"volume_Å3_per_atom": 37.26, "density_g_per_cm3": 3.58, "formation_energy_eV_per_atom": -0.583, "band_gap_eV": 0.97, "least_direct_gap_eV": 0.99, "magnetic_order": "none"}, "structure": {"cell": {"a": 7.135, "b": 6.921, "c": 13.325, "beta": 115.06}, "sites": [["K", "4e", 0.2207, 0.0992, 0.3315], ["K", "4e", 0.2395, 0.6674, 0.5323], ["Sb", "4e", 0.3171, 0.1677, 0.6215], ["Sb", "4e", 0.3204, 0.5995, 0.287]], "relaxed_in": "r²SCAN+D3", "starting_structure": "a measured one from the Crystallography Open Database", "before_relaxation": {"space_group": "P2_1/c", "cell": {"a": 7.156, "b": 6.917, "c": 13.355, "beta": 115.17}, "sites": [["K", "4e", 0.2189, 0.101, 0.3318], ["K", "4e", 0.2395, 0.6668, 0.5317], ["Sb", "4e", 0.3191, 0.1662, 0.6231], ["Sb", "4e", 0.3222, 0.6009, 0.2865]]}}, "measured": ["Measured at an unlisted temperature: a = 7.156 Å, b = 6.917 Å, c = 13.355 Å and β = 115.17° (Zeitschrift für Kristallographie 155, 307, 1981; COD 8103558). The relaxed volume is 0.4% smaller. In the measured cell, the relaxed fractional coordinates put every atom within 0.03 Å of its measured place."], "notes_on_the_results": {"notes": ["Relaxed KSb: space group P2_1/c, 16 atoms in the primitive cell, 37.26 Å³ per atom, 3.58 g/cm³", "Neighbours: K1 has 6 Sb at 3.50 to 3.66 Å and 2 K at 3.85 and 3.98 Å [1 more Sb at 4.19 Å]. K2 has 6 Sb at 3.56 to 3.79 Å and 3 K (1 at 3.85, 1 at 3.91 and 1 at 3.98 Å) [1 more Sb at 4.35 Å]. Sb1 has 2 Sb at 2.85 and 2.87 Å (109° apart) and 6 K at 3.54 to 3.79 Å [1 more K at 4.35 Å]. Sb2 has 2 Sb at 2.85 and 2.87 Å (114° apart) and 6 K at 3.50 to 3.63 Å [1 more K at 4.19 Å].", "Formation energy: −0.583 eV per atom, from bcc K (space group Im-3m) and rhombohedral Sb (space group R-3m).", "Magnetism: no moments survive from a start with parallel spins.", "Band gap (r²SCAN+D3): 0.97 eV, indirect, from a point near k = (0.13, 0, 0.25) to a point near k = (0.25, 0, −0.06). At their nearest, the two edges' k-points lie 0.15 Å⁻¹ apart. The least direct gap is 0.99 eV, at a point near k = (0.22, 0, 0). Here k is in the reciprocal axes of the conventional cell."]}, "run_times": {"this_calculation": ["r²SCAN+D3 single point (16 atoms, 18 k-points, spin-polarised): 41 s on 4 vCPUs (Intel Xeon).", "r²SCAN+D3 relaxation, 2 runs (16 atoms): 9 s (18 k-points, 8 steps) and 9 s (72 k-points, 2 steps) on 16 vCPUs (AMD EPYC).", "r²SCAN+D3 single point with band energies, 3 runs (16 atoms, 48 k-points): from 9 s (bands at 33 k-points) to 17 s (bands at 91 k-points) on 16 vCPUs, summing to 35 s.", "s-dftd3, D3 dispersion energies at several volumes (16 atoms): 2 s on 4 vCPUs (AMD EPYC).", "Together these used 17 vCPU-minutes."]}}